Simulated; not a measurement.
{"formula": "BaSr2Sb2", "space_group": "P-3m1", "property": "Mössbauer parameters", "of": {"nucleus": "121Sb"}, "method": {"name": "r²SCAN+rVV10", "program": "dft", "known_error": "In our tests its isomer shifts missed 16 measured ones by 0.5 mm/s on average, and its quadrupole couplings missed 83 measured ones of various elements, three of them Sb's, by 10% in the median."}, "notes": ["The parameters are for atoms at rest. Velocities are for the γ ray of 37.13 keV. The coupling is eQVzz, for the ground level's tabulated quadrupole moment Q of −543 mb (Stone, IAEA, INDC(NDS)-0833, 2021).", "The isomer shift is against InSb, from the density at the nucleus by a straight line that is fitted to the measured shifts of 16 sites. In our tests that line put InSb itself at +0.47 mm/s, and not at zero. How well it ranks similar crystals hasn't been tested.", "Spin–orbit coupling is left out, which can move the gradients at and beside Sb. In our tests it moved some heavy elements' by next to nothing, and Bi's in Bi₂Se₃ by over half.", "The remaining notes are on the crystal's structure and ground state.", "The gap in r²SCAN+rVV10 is typically 20 to 30% too narrow, by our tests."], "structure": {"cell": {"a": 5.442, "c": 8.193}, "sites": [["Ba", "1a", 0, 0, 0], ["Sr", "2d", "1/3", "2/3", 0.3484], ["Sb", "2d", "1/3", "2/3", 0.765]], "relaxed_in": "r²SCAN+rVV10", "starting_structure": "a calculated one, made by putting other elements into a structure from the Materials Project or the Crystallography Open Database and relaxing it with the learned potential PET-OMat"}, "values": {"sites": {"Sb": {"isomer_shift_mm_per_s": 1.33, "quadrupole_coupling_mm_per_s": -0.86, "Vzz_1e21_V_per_m2": 1.95, "asymmetry": 0, "Vzz_axis": "along c (towards a neighbouring Sr)"}}}, "ground_state": {"method": "r²SCAN+rVV10", "program": "dft", "energy_above_hull_meV_per_atom": 7, "magnetic_order": "none"}, "notes_on_the_results": {"notes": ["By Löwdin's projections, Sb's valence shell holds 1.51 s and 4.12 p electrons, of which the p orbital along the axis of Vzz holds 1.37 electrons, and the two across it 1.38 each on average. These counts move charge from anions to cations, so they compare only between sites with like neighbours, and to about 0.03 electron. In our tests an imbalance of under 0.2 electron followed the gradient poorly. In a few test crystals an s electron was worth about −19 mm/s of shift, and a p electron +1."]}, "run_times": {"this_property": ["r²SCAN+rVV10 single point with electric field gradients (5 atoms, 240 k-points): 5 s on 4 vCPUs (AMD EPYC).", "r²SCAN+rVV10 single point (5 atoms, 240 k-points): 10 s on 4 vCPUs (AMD EPYC).", "Together these used 60 vCPU-seconds."]}}